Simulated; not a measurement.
{"formula": "CoSbS3", "space_group": "Pnma", "property": "point defect", "of": {"defect": "F on S's site", "site": ["S", "4c", 0.2813, 0.25, 0.2067]}, "method": {"name": "r²SCAN supercell at one k-point, searched from several starting structures in PBEsol, corrected for its size, and set against HSE06's band edges", "program": "VASP 6.6.1, with our DFT code for the band edges and the permittivity, and pydefect 0.10.1 for the correction"}, "notes": ["F₂ is taken as no richer than at 1000 K and 1 bar, and all else is at 0 K."], "caution": "Some of these results are doubtful; see the notes after them.", "values": {"host_band_gap_eV": 1.05, "stable_charges": [1, 0, -1], "transition_levels": [{"charges": "+1/0", "above_valence_band_eV": 0.6, "below_conduction_band_eV": 0.45}, {"charges": "0/-1", "above_valence_band_eV": 0.62, "below_conduction_band_eV": 0.43}], "formation_energy_with_fermi_level_at_valence_band_top_eV": {"+1": 0.56, "0": 1.16, "-1": 1.78}, "formation_energy_with_fermi_level_in_mid_gap_eV": 1.08, "growth_for_these_energies": {"favours_the_defect": "most", "chemical_potentials_from_elements_at_0_K_eV": {"F": -3.15, "S": -0.18}, "in_equilibrium_with": ["the phases into which the crystal would decompose, in its place", "solid CoS₂ from the Materials Project", "solid Co₃S₄ from the Materials Project", "solid Sb₂S₃ from the Materials Project", "solid SbF₃ from the Materials Project"]}, "unpaired_electrons": {"+1": 0, "0": 1, "-1": 0}, "capture_of_a_carrier": {"charge_before": 0, "captures": "hole", "zero_phonon_line_eV": 0.6, "relaxation_energy_eV": 0.28, "mean_phonon_energy_meV": 17, "huang_rhys_factor": 17.1, "classical_barrier_to_nonradiative_capture_eV": 0.09, "emission_peak_if_radiative_eV": 0.32, "emission_width_at_300_K_eV": 0.29}}, "structure": {"cell": {"a": 8.502, "b": 3.537, "c": 12.551}, "sites": [["Co", "4c", 0.1565, 0.25, 0.0463], ["Sb", "4c", 0.0191, 0.25, 0.6653], ["S", "4c", 0.1831, 0.25, 0.4925], ["S", "4c", 0.2813, 0.25, 0.2067], ["S", "4c", 0.4991, 0.25, 0.5969]], "relaxed_in": "r²SCAN", "starting_structure": "a calculated one from the Alexandria database"}, "ground_state": {"method": "r²SCAN", "program": "our DFT code", "energy_above_hull_meV_per_atom": 36, "magnetic_order": "none"}, "notes_on_the_results": {"notes": ["Charges from +1 to −1 were calculated, in a supercell of 80 atoms whose images lie 11.1 Å apart. There, at one mean-value k-point, away from Γ, VASP relaxed 13 defect structures with PBEsol, and then, with r²SCAN, the best at each charge that the defect held. A relaxation stops, often at its first step in the second functional, once it is predicted to gain under 4 meV more in the first or 8 meV in the second, and that gain is counted. One that runs out of steps may have up to 50 meV left. The size correction (after Kumagai and Oba) uses a static permittivity of 19 to 62 by axis. Of three sites it is on the one that is lowest at a charge of +1, by 0.22 and 0.57 eV in PBEsol. Its other charges were started only there, and on another site its levels may differ.", "Aligned by the mean electrostatic potential, HSE06's valence-band top lies 0.39 eV below r²SCAN's, and its conduction-band bottom 0.20 eV above r²SCAN's, whose gap is 0.46 eV with the supercell's settings. These values leave out spin–orbit coupling, which hardly changes the ground state's gap. Unless it is said below, a deep level stays put while those edges move, so its depth changes by that edge's shift.", "At a charge of +1, it has 1 Co at 2.19 Å and 2 Sb at 2.31 to 2.36 Å, where S had 1 Co at 2.28 Å and 2 Sb at 2.51 Å, and lies 0.5 Å off the site. At a charge of 0, with one unpaired electron and 55% of the atoms' spin on two Sb and two Co, it has 1 Sb at 2.10 Å and 1 Co at 2.16 Å, where S had 1 Co at 2.28 Å and 2 Sb at 2.51 Å (of which 1 Sb is now 2.95 Å away), and lies 0.4 Å off the site. At a charge of −1, it has 1 Sb at 2.12 Å and 1 Co at 2.21 Å, where S had 1 Co at 2.28 Å and 2 Sb at 2.51 Å (of which 1 Sb is now 3.01 Å away), and lies 0.5 Å off the site.", "These energies put the crystal 36 meV per atom above its competing phases of other formulas, so it is taken as level with them, which narrows the chemical potentials' range or fixes them.", "At a charge of 0 the defect can capture a hole from the valence-band top, which frees 0.60 eV. The atoms then move, by 7.8 amu^½ Å in mass-weighted distance, and give 0.28 eV to phonons, so the emission peaks at 0.32 eV. Of that relaxation, 0.04 eV is the correction for the cell's size, mostly for the ions' polarisation beyond it. The motion and its forces are only those within the cell. By the forces that set off that motion, the phonons' mean energy is 17 meV, and so the Huang–Rhys factor is 17. That makes the band 0.16 eV wide at half its height in the cold, and 0.29 eV at 300 K. The two states' parabolas cross 0.09 eV up, which is the classical barrier to capture without light. Any error in HSE06's gap passes into these energies. Stiff modes rule the phonons' mean energy, so the Huang–Rhys factor is a lower bound. In our tests in GaN, this method's emission peaks were 0.15 to 0.9 eV too low.", "The depth of the level (0/−1) is nearly all the valence-band top's move to HSE06's and the size correction, so it may in truth be shallow. The charge 0 is stable by only 0.01 eV, which is within this method's error, so it may not be stable at all. Only the nearest neighbours are listed, so longer bonds may be left out. HSE06 may make the gap of a non-magnetic compound of Co far too wide, as it does pyrite's by over 1 eV, so levels may lie nearer one edge or both than is given. The edges' error also passes into the formation energies of charged states, and of those with a shallow or localised carrier.", "The remaining notes are on the crystal's structure and ground state.", "In r²SCAN, a gap as narrow as this crystal's is often half the real one, or less."], "on_the_method": {"known_error": "Twenty donors' levels were 0.15 eV from measured ones on average, but the seven deeper than 0.1 eV were 0.4 off and the worst 1.4; formation energies were 0.5 eV off for Schottky and Frenkel pairs, nearly all in halides, and a like calculation of neutral oxygen vacancies was 0.8 eV off."}}, "run_times": {"this_property": ["Our DFT code, r²SCAN single point (20 atoms, 32 k-points): 16 s on 4 vCPUs (Intel Xeon).", "Our DFT code, r²SCAN single point (20 atoms, 165 k-points): 17 s on 16 vCPUs (Intel Xeon).", "Our DFT code, HSE06 single point with band energies (20 atoms, 48 k-points, bands at 5 k-points): 94 s on 32 vCPUs (AMD EPYC).", "Our DFT code, r²SCAN single point with band energies (20 atoms, 64 k-points, bands at 4 k-points): 33 s on 4 vCPUs (Intel Xeon).", "Our DFT code, r²SCAN DFPT Γ-point phonons, permittivity and Born charges with their ground state (20 atoms, 60 k-points, further k-points of its own for the field's response): 5.7 min on 16 vCPUs (Intel Xeon).", "Our DFT code, r²SCAN DFPT Γ-point phonons with their ground state (20 atoms, 240 k-points): 4.7 min on 16 vCPUs (Intel Xeon).", "pydefect, finite-size charge corrections, 15 runs: 2 to 4 s each on 4 vCPUs, summing to 39 s.", "Its runs, timed or not, include those on the perfect crystal, and any on an element, but not those behind its hull of competing phases."]}}